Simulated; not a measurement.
{"material": "amorphous SiO₂/largely crystalline HfO₂ with an oxide layer of 75% Dy and 25% Ba", "family": "dipole layers between amorphous silica and largely crystalline hafnia", "design": {"dopant": "Dy", "codopant": "Ba", "share": 25}, "added_cations_1e14_per_cm2": {"Ba": 1.81, "Dy": 5.44}, "method": "Learned potentials made this structure. NEP89 quenched the two films, and PET-MAD relaxed them, and then, with every mass set to 25 u, melted the middle of the stack at 5000 K, held it at 3200 K for 4.5 ps, cooled it to 1400 K in 9 ps and then to 100 K, and relaxed it. r²SCAN in our DFT code at 500 eV (PAW, Γ point, dipole correction) then relaxed it for up to 12 steps, towards 0.12 eV/Å. Atoms tagged 0 stayed where the potentials put them, and those tagged 2 moved as one body. The undoped stacks' and crystalline oxides' values were calculated beforehand in our DFT code, with the same PAW files. A threshold shift is the vacuum step of a blank, which is the same stack with a layer of HfO₂, less this stack's. The learned potential is poor for open 4f shells, so it melted Y in place of Dy, and only the DFT relaxation tells the two apart. There Dy is trivalent, with its 4f electrons held in the core, so their levels are left out of the gap.", "check_against_measurements": "This method missed its check: for six elements, differences between mean shifts were 0.32 V off, where 0.25 was allowed and predicting no change gives 0.44. That supports a large change's direction, and not its size. The other quantities are unchecked. No measured shift was compared for Ba. Measured with Dy alone, in other stacks: about −0.25 V from a 1 nm cap, of which an unknown share reached the interface (Van Elshocht et al., Journal of Vacuum Science and Technology B 27, 209, 2009).", "limits": "There is no silicon channel, gate metal or fixed charge, and the layer was put at the interface by hand. The potentials have no explicit long-range electrostatics. PET-MAD's energies favour large dipoles more than r²SCAN's do, so it probably exaggerates differences between layers. The slab's free faces can set its gap. The melt's height is fixed by an assumed volume for each oxide, which the added thickness mostly repeats.", "note": "This is one small glass. Its step scatters from glass to glass by 0.6 to 1.2 V, depending on the layer, so only the mean of many is a prediction. A state's shares are as our DFT code divides it among the atoms, and another division would give other shares.", "caution": "Some of these results are doubtful; see the notes after them.", "zero_of_the_shifts": "The blank only adds HfO₂ to HfO₂, which should shift nothing, yet its vacuum step lies 0.26 ± 0.05 V from that of the stack with no layer, for an unknown cause. So the zero of these shifts is unsure by about that much, and those from the blank were mostly more negative than the measured ones.", "threshold_shift_of_all_cells_V": {"mean": -0.667, "standard_error": 0.075, "cells": 128, "mean_from_the_stack_with_no_layer": -0.402}, "r2SCAN": {"vacuum_step_hafnia_less_silica_eV": -0.767, "slab_gap_eV": 4.026, "highest_filled_state_shares": {"O": 0.96, "Si": 0.0, "Hf": 0.02, "Dy": 0.01, "Ba": 0.0}, "lowest_empty_state_shares": {"O": 0.43, "Si": 0.0, "Hf": 0.47, "Dy": 0.09, "Ba": 0.0}, "threshold_shift_V": -0.149, "largest_force_left_eV_per_angstrom": 0.079, "dopants": {"Ba": {"effective_coordination_number": 4.52, "oxygen_bond_angstrom": 2.69, "share_of_its_oxygens_on_Si": 0.9, "share_of_its_oxygens_on_Hf": 0.1}, "Dy": {"effective_coordination_number": 5.21, "oxygen_bond_angstrom": 2.259, "share_of_its_oxygens_on_Si": 0.37, "share_of_its_oxygens_on_Hf": 0.74}}, "Si_O_Si_bridges": 41, "oxygens_on_one_Si": 14, "O_O_bonds": 0}, "structure_from_the_learned_potentials": {"cell_angstrom": [10.5, 10.5, 30.0], "elements": "O O O O O O O O O O Si O O Si O Si O Si Si Si O O Si O Si Si O O O O O O O O O Si Si Si Si O O O O Si Si Si Si O O O O O O Si O Si Si Si O Si Si O O O Si O O O O O O O O O Hf O O Hf O O O O Hf Hf O Hf Hf O O O O O O O Hf Hf Hf O O O Hf O O O O Hf O O O O O Hf Hf O O O O Hf O O O Hf Hf O O Hf Hf O O O Hf O Hf O O Hf Hf O Hf O Hf O O O O O Dy O O Dy Ba Dy O O O O Dy O Ba O Dy O Dy", "tags": "1111110101100110011011001100011111101000000011001010110101000101010000002122121222221111211211111221122111122212122222112121221122222111112122111111111111111111111", "positions_angstrom": [[1.773, 5.893, 11.417], [9.474, 4.903, 15.985], [9.275, 9.828, 11.016], [1.192, 0.455, 10.409], [0.643, 5.824, 13.803], [9.402, 3.307, 13.86], [4.453, 9.65, 7.088], [9.961, 0.8, 13.677], [8.537, 1.467, 6.64], [8.318, 7.269, 10.771], [3.269, 5.842, 12.033], [7.376, 3.233, 5.327], [0.946, 4.693, 7.329], [3.646, 2.839, 12.686], [5.875, 0.356, 11.041], [6.876, 3.673, 9.25], [5.668, 2.308, 6.852], [6.29, 1.3, 12.364], [1.284, 2.103, 10.647], [7.638, 4.477, 6.368], [7.515, 4.739, 10.312], [6.999, 2.12, 9.672], [7.037, 1.801, 6.112], [3.736, 7.984, 9.147], [9.407, 2.055, 12.806], [10.308, 10.247, 9.858], [4.227, 7.091, 6.741], [0.634, 2.072, 6.92], [2.06, 8.692, 7.222], [8.196, 8.608, 13.115], [3.537, 4.436, 12.827], [4.259, 5.797, 10.714], [7.85, 1.775, 12.348], [10.435, 2.41, 11.546], [6.584, 10.41, 16.189], [10.15, 5.696, 7.352], [9.047, 8.389, 11.78], [1.544, 3.213, 7.658], [5.978, 0.838, 9.499], [6.539, 0.26, 5.735], [0.088, 8.867, 9.054], [5.784, 6.479, 8.717], [7.687, 3.846, 7.866], [4.573, 2.698, 7.978], [2.743, 9.091, 16.668], [4.893, 7.089, 9.933], [0.469, 8.68, 7.472], [9.09, 5.178, 6.227], [5.534, 8.052, 11.002], [5.279, 3.87, 8.892], [5.898, 0.418, 13.638], [10.352, 9.984, 6.696], [2.655, 2.302, 11.488], [9.208, 3.37, 15.497], [9.738, 0.863, 8.827], [0.432, 6.18, 12.289], [5.798, 6.813, 7.11], [8.806, 5.777, 10.297], [4.536, 1.378, 8.934], [9.944, 0.983, 7.226], [3.575, 8.362, 7.558], [0.037, 7.771, 12.063], [6.461, 5.6, 6.281], [3.221, 2.003, 14.003], [6.073, 9.755, 6.951], [5.235, 2.569, 12.313], [9.519, 5.755, 8.846], [6.605, 8.215, 6.799], [3.15, 3.108, 7.317], [6.627, 10.364, 8.367], [1.504, 2.949, 9.246], [10.481, 7.232, 6.955], [4.683, 1.346, 22.856], [9.121, 2.885, 18.996], [1.18, 8.067, 24.246], [1.178, 9.321, 22.662], [5.103, 8.228, 19.519], [6.429, 5.483, 23.145], [6.427, 2.923, 19.997], [1.183, 6.596, 22.858], [6.429, 4.108, 24.615], [8.177, 9.323, 22.663], [9.93, 5.484, 23.145], [4.682, 2.816, 24.247], [4.254, 8.654, 16.891], [0.998, 5.986, 19.787], [0.02, 8.65, 17.301], [7.717, 7.777, 20.327], [8.18, 6.598, 22.855], [3.74, 2.702, 19.848], [4.953, 0.546, 18.442], [1.183, 4.07, 22.666], [6.404, 0.17, 21.052], [6.425, 5.368, 21.01], [0.634, 2.663, 18.267], [1.051, 9.919, 20.12], [8.066, 6.246, 16.603], [2.932, 1.668, 24.673], [2.93, 4.109, 24.624], [0.299, 6.626, 18.017], [8.2, 9.652, 20.399], [9.925, 1.669, 24.673], [2.932, 6.919, 24.673], [9.89, 0.051, 21.114], [7.526, 10.39, 18.667], [5.91, 9.339, 17.773], [2.317, 2.239, 17.089], [6.43, 9.359, 24.621], [8.18, 1.351, 22.847], [4.68, 6.598, 22.854], [3.097, 10.349, 20.908], [9.928, 0.233, 23.146], [4.657, 4.285, 20.517], [6.429, 6.917, 24.672], [9.93, 6.919, 24.671], [4.686, 9.322, 22.66], [4.677, 4.071, 22.664], [2.93, 0.233, 23.145], [1.678, 7.859, 20.214], [1.874, 9.513, 18.009], [1.179, 1.346, 22.862], [4.698, 0.992, 20.284], [4.682, 8.067, 24.245], [9.893, 5.308, 20.805], [2.93, 9.36, 24.614], [8.18, 2.817, 24.242], [3.615, 3.745, 17.543], [2.97, 4.925, 16.219], [8.18, 4.075, 22.66], [6.435, 1.666, 24.67], [8.179, 8.068, 24.246], [9.928, 4.111, 24.617], [6.432, 0.231, 23.145], [1.634, 4.316, 18.78], [2.881, 10.302, 15.561], [8.182, 4.131, 20.24], [6.433, 6.681, 19.36], [3.666, 7.079, 12.951], [1.18, 2.819, 24.25], [1.085, 1.234, 19.414], [2.931, 5.481, 23.15], [9.925, 9.36, 24.618], [7.924, 2.574, 15.995], [7.773, 5.27, 18.604], [4.792, 5.188, 18.777], [9.071, 7.924, 16.032], [3.673, 8.0, 21.002], [6.884, 7.589, 17.626], [10.241, 10.311, 16.176], [1.143, 5.869, 15.853], [6.371, 6.373, 12.95], [4.761, 1.069, 15.472], [0.002, 2.684, 16.246], [6.854, 5.909, 15.266], [1.673, 8.006, 16.057], [5.181, 2.74, 16.811], [1.228, 1.199, 15.229], [9.764, 5.31, 11.51], [3.657, 9.404, 12.018], [3.073, 5.645, 20.98], [7.07, 1.964, 17.902], [9.916, 9.138, 19.117], [8.447, 9.909, 14.918]]}, "structure_after_r2SCAN": {"cell_angstrom": [10.5, 10.5, 30.0], "elements": "O O O O O O O O O O Si O O Si O Si O Si Si Si O O Si O Si Si O O O O O O O O O Si Si Si Si O O O O Si Si Si Si O O O O O O Si O Si Si Si O Si Si O O O Si O O O O O O O O O Hf O O Hf O O O O Hf Hf O Hf Hf O O O O O O O Hf Hf Hf O O O Hf O O O O Hf O O O O O Hf Hf O O O O Hf O O O Hf Hf O O Hf Hf O O O Hf O Hf O O Hf Hf O Hf O Hf O O O O O Dy O O Dy Ba Dy O O O O Dy O Ba O Dy O Dy", "tags": "1111110101100110011011001100011111101000000011001010110101000101010000002122121222221111211211111221122111122212122222112121221122222111112122111111111111111111111", "positions_angstrom": [[1.781, 5.939, 11.356], [9.768, 4.708, 15.953], [9.254, 9.813, 10.995], [1.204, 0.42, 10.379], [0.702, 5.767, 13.741], [9.586, 3.22, 13.76], [4.453, 9.65, 7.088], [10.027, 0.699, 13.522], [8.537, 1.467, 6.64], [8.308, 7.255, 10.728], [3.264, 5.813, 11.995], [7.376, 3.233, 5.327], [0.946, 4.693, 7.329], [3.678, 2.793, 12.63], [5.903, 0.316, 11.019], [6.876, 3.673, 9.25], [5.668, 2.308, 6.852], [6.282, 1.28, 12.33], [1.288, 2.064, 10.61], [7.638, 4.477, 6.368], [7.516, 4.73, 10.313], [7.001, 2.119, 9.666], [7.037, 1.801, 6.112], [3.736, 7.984, 9.147], [9.437, 1.979, 12.714], [10.302, 10.24, 9.853], [4.227, 7.091, 6.741], [0.634, 2.072, 6.92], [2.06, 8.692, 7.222], [8.153, 8.562, 13.066], [3.497, 4.383, 12.752], [4.258, 5.787, 10.686], [7.848, 1.742, 12.361], [10.39, 2.362, 11.419], [6.802, 10.328, 16.019], [10.15, 5.696, 7.352], [9.019, 8.366, 11.741], [1.544, 3.213, 7.658], [5.978, 0.838, 9.499], [6.539, 0.26, 5.735], [0.088, 8.867, 9.054], [5.784, 6.479, 8.717], [7.687, 3.846, 7.866], [4.573, 2.698, 7.978], [2.922, 8.934, 16.348], [4.888, 7.093, 9.929], [0.469, 8.68, 7.472], [9.09, 5.178, 6.227], [5.55, 8.026, 11.009], [5.279, 3.87, 8.892], [5.81, 0.393, 13.565], [10.352, 9.984, 6.696], [2.634, 2.244, 11.483], [9.413, 3.227, 15.389], [9.738, 0.863, 8.827], [0.441, 6.171, 12.249], [5.798, 6.813, 7.11], [8.806, 5.764, 10.288], [4.536, 1.378, 8.934], [9.944, 0.983, 7.226], [3.575, 8.362, 7.558], [0.002, 7.753, 12.067], [6.461, 5.6, 6.281], [3.33, 1.931, 13.945], [6.073, 9.755, 6.951], [5.256, 2.565, 12.192], [9.519, 5.755, 8.846], [6.605, 8.215, 6.799], [3.15, 3.108, 7.317], [6.627, 10.364, 8.367], [1.504, 2.949, 9.246], [10.481, 7.232, 6.955], [4.922, 1.132, 22.585], [9.377, 2.698, 18.782], [1.419, 7.853, 23.974], [1.417, 9.107, 22.391], [5.272, 8.016, 19.211], [6.668, 5.268, 22.874], [6.652, 2.735, 19.768], [1.422, 6.381, 22.587], [6.668, 3.894, 24.344], [8.416, 9.109, 22.392], [10.169, 5.27, 22.874], [4.921, 2.601, 23.976], [4.507, 8.741, 16.474], [1.271, 5.787, 19.566], [0.262, 8.443, 17.074], [7.902, 7.578, 19.984], [8.419, 6.384, 22.584], [3.972, 2.486, 19.62], [5.198, 0.358, 18.208], [1.422, 3.856, 22.394], [6.647, -0.047, 20.779], [6.653, 5.184, 20.742], [0.887, 2.463, 18.05], [1.288, 9.72, 19.884], [8.316, 6.059, 16.396], [3.171, 1.454, 24.402], [3.169, 3.895, 24.353], [0.559, 6.438, 17.808], [8.446, 9.427, 20.143], [10.164, 1.455, 24.402], [3.171, 6.705, 24.402], [10.126, -0.141, 20.85], [7.779, 10.159, 18.409], [6.166, 9.149, 17.544], [2.578, 2.021, 16.837], [6.668, 9.145, 24.35], [8.42, 1.137, 22.576], [4.919, 6.384, 22.583], [3.336, 10.123, 20.651], [10.167, 0.019, 22.875], [4.917, 4.051, 20.271], [6.668, 6.703, 24.401], [10.169, 6.705, 24.4], [4.925, 9.108, 22.389], [4.916, 3.856, 22.393], [3.169, 0.019, 22.874], [1.922, 7.667, 19.956], [2.134, 9.333, 17.735], [1.418, 1.132, 22.591], [4.927, 0.78, 20.047], [4.921, 7.853, 23.974], [10.142, 5.112, 20.55], [3.169, 9.146, 24.343], [8.419, 2.603, 23.97], [3.843, 3.578, 17.305], [3.284, 4.731, 15.928], [8.419, 3.861, 22.388], [6.674, 1.452, 24.399], [8.418, 7.854, 23.975], [10.168, 3.897, 24.346], [6.671, 0.016, 22.874], [1.889, 4.14, 18.49], [2.905, 10.07, 15.158], [8.44, 3.949, 19.992], [6.601, 6.45, 19.058], [3.694, 6.998, 12.964], [1.419, 2.605, 23.979], [1.337, 1.034, 19.185], [3.17, 5.267, 22.879], [10.164, 9.146, 24.347], [8.138, 2.41, 15.839], [8.001, 5.081, 18.354], [4.99, 4.992, 18.539], [9.24, 7.799, 15.88], [3.906, 7.792, 20.759], [6.945, 7.316, 17.278], [10.502, 10.121, 15.972], [1.404, 5.63, 15.728], [6.358, 6.27, 12.899], [4.792, 0.839, 15.476], [0.198, 2.474, 16.087], [7.223, 5.538, 15.025], [1.926, 7.747, 15.847], [5.41, 2.558, 16.658], [1.358, 1.069, 14.949], [9.772, 5.295, 11.488], [3.745, 9.378, 12.185], [3.303, 5.442, 20.711], [7.272, 1.752, 17.691], [10.162, 8.921, 18.888], [8.637, 9.812, 14.824]]}, "notes_on_the_results": {"known_limit": "Where our DFT code holds a lanthanide's 4f shell in the core, it uses pslibrary's PAW files with an added f projector. That projector was set by agreement with VASP, so a repeat in VASP isn't wholly independent. "}, "run_times": ["melt and quench of 2 cells with the learned potential PET-MAD, 64 runs (163 atoms): 2,041 to 4,757 s each on 4 vCPUs (AMD EPYC, Intel Xeon).", "r²SCAN relaxation in our DFT code, 128 runs (163 atoms): 119 to 1,450 s each on 16 vCPUs (AMD EPYC, Intel Xeon).", "HSE06 single point in our DFT code, 4 runs (163 atoms): 458 to 1,595 s each on 16 vCPUs (AMD EPYC, Intel Xeon)."]}